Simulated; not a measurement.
{"formula": "NdGaO3", "space_group": "Pnma", "property": "the optical frequencies, with the atoms that move in each", "method": {"name": "lattice dynamics at Γ, starting from the crystal as relaxed in rVV10", "program": "VASP 6.6.1", "run_in": "rVV10", "as_run": ["VASP calculated the vibrations at Γ from displacements in rVV10, for the relaxed crystal."], "in_general": "The harmonic frequencies at the zone centre of the primitive cell are calculated in the ground state's own method and magnetic order, for a metal or an insulator. They leave out the longitudinal shift, anharmonicity and the rest of the zone, so they can't show that a crystal is stable. Against 15 or more crystals' measurements, r²SCAN's and HSE06's highest frequency was typically 2 or 3% off, more if soft. Our DFT code gives the force constants, or VASP the forces on displaced atoms, from which our own scripts take them. The scripts impose the crystal's symmetry and the acoustic sum rule, and find the modes.", "caveats": ["Our PAW files hold the 4f electrons of Nd in the core, as those of a trivalent ion, so its 4f moments and levels are left out unless a method treats that shell by name."]}, "notes": ["VASP calculated the vibrations at Γ from displacements in rVV10, for the relaxed crystal."], "values": {"lowest_optical_vibration_at_Γ_in_cm⁻¹": 90, "highest_vibration_at_Γ_without_the_longitudinal_shift_in_cm⁻¹": 624}, "structure": {"cell": {"a": 5.646, "b": 7.837, "c": 5.503}, "sites": [["Nd", "4c", 0.0514, 0.25, 0.488], ["Ga", "4a", 0, 0, 0], ["O", "4c", 0.4776, 0.25, 0.5869], ["O", "8d", 0.2062, 0.5461, 0.7066]], "relaxed_in": "rVV10", "starting_structure": "a measured one from the Crystallography Open Database"}, "notes_on_the_results": {"notes": ["Optical vibrations at Γ in cm⁻¹, each with the element that has the largest share of its kinetic energy: 90 (86% Nd), 100 (94% Nd), 108 (97% Nd), 109 (73% Nd), 111 (73% Nd), 142 (98% Nd), 144 (90% Nd), 152 (85% Ga), 156 (99% Nd), 157 (75% Ga), 163 (91% Nd), 170 (42% Ga), 171 (36% Ga), 175 (54% Ga), 177 (96% Ga), 211 (99% O), 222 (64% Ga), 230 (87% O), 231 (66% Ga), 238 (63% O), 242 (57% Ga), 246 (99% O), 258 (51% O), 266 (67% O), 268 (80% Ga), 271 (58% Ga), 273 (73% Ga), 280 (100% O), 291 (71% Ga), 306 (67% O), 308 (98% O), 318 (98% O), 326 (87% O), 327 (85% O), 340 (98% O), 342 (91% O), 346 (100% O), 346 (98% O), 352 (98% O), 356 (99% O), 363 (88% O), 410 (91% O), 437 (99% O), 441 (100% O), 449 (97% O), 451 (100% O), 490 (96% O), 492 (98% O), 495 (100% O), 497 (92% O), 515 (94% O), 518 (98% O), 528 (98% O), 543 (98% O), 571 (97% O), 601 (100% O), 624 (100% O). In a polar crystal these are the transverse frequencies.", "Each element's frequency in cm⁻¹, if one of its atoms moved in every primitive cell, all in step, with the other atoms held, as a root mean square over sites and directions: Nd 148, Ga 232 and O 400. The root mean square of all the frequencies at Γ, with the three acoustic ones as zero, is 334 cm⁻¹."]}, "run_times": {"this_calculation": ["VASP, rVV10 forces in one displaced cell for Γ phonons, 17 runs (20 atoms, 36 k-points): 1.8 to 3.3 min each on 16 vCPUs, summing to 41 min."]}}